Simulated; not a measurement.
{"formula": "NiC4O4·4H2O", "space_group": "C2/c", "property": "effective masses", "method": {"name": "r²SCAN+U+rVV10 without spin–orbit coupling or phonons, as the bare bands' conductivity masses, averaged over each edge's carriers at 300 K", "program": "The DFT code and BoltzTraP2 26.3.1"}, "notes": ["A carrier's mass is the harmonic mean over directions.", "The distance to the next band is the least at one k-point, among the states within 0.1 eV of the edge.", "The moments are held in their order, which a real crystal may have lost at 300 K. Another order, even of nearly the same energy, can halve or double a heavy mass.", "These masses can depend strongly on the U, and with the same U two codes differed by a quarter in one of our tests. Real carriers in such a crystal may hop as small polarons, which are left out.", "Coordinates of k are in the reciprocal axes of the conventional cell.", "The remaining notes are on the crystal's structure and ground state.", "In our tests on oxides of divalent Mn or Ni, the gap in r²SCAN with a U was mostly too narrow, by up to 1.8 eV.", "r²SCAN+U+rVV10 can choose the wrong magnetic order, or give one to a crystal that really has none."], "caution": "Some of these results are doubtful; see the notes after them.", "structure": {"cell": {"a": 8.693, "b": 13.301, "c": 6.556, "beta": 98.76}, "sites": [["Ni", "4c", 0.25, 0.25, 0], ["H", "8f", 0.0992, 0.2491, 0.616], ["H", "8f", 0.138, 0.1273, 0.2426], ["H", "8f", 0.1477, 0.0664, 0.0445], ["H", "8f", 0.2054, 0.1525, 0.6265], ["C", "8f", 0.0259, 0.4242, 0.9954], ["C", "8f", 0.1169, 0.4824, 0.5043], ["O", "8f", 0.0513, 0.3318, 0.9892], ["O", "8f", 0.1182, 0.133, 0.0932], ["O", "8f", 0.1888, 0.2156, 0.6962], ["O", "8f", 0.2572, 0.4598, 0.508]], "relaxed_in": "r²SCAN+U+rVV10 (U = 2.4 eV on Ni)", "starting_structure": "a measured one from the Crystallography Open Database"}, "values": {"electron_mass_mₑ": 3.5, "electron_masses_by_direction_mₑ": {"along c": 1.4, "along b": 9.1, "normal to the bc plane": 21}, "electron_density_of_states_mass_mₑ": 4.5, "effective_density_of_conduction_states_at_300_K_per_cm3": 2.4e+20, "conduction_bottom_at": "zone-boundary point k = (0, 1, 0)", "distance_to_the_next_conduction_band_of_its_spin_eV": 0.05, "hole_mass_mₑ": 2.8, "hole_masses_by_direction_mₑ": {"along c": 1.3, "along b": 4.9, "normal to the bc plane": 12}, "hole_density_of_states_mass_mₑ": 4.0, "effective_density_of_valence_states_at_300_K_per_cm3": 2e+20, "valence_top_at": "zone-boundary point k = (0, 1, 0)", "distance_to_the_next_valence_band_of_its_spin_eV": 0.01}, "ground_state": {"method": "r²SCAN+U+rVV10", "program": "dft", "energy_above_hull_meV_per_atom": 147, "magnetic_order": "antiferromagnetic", "kind_of_order_is_decided_in_this_method": false}, "notes_on_the_results": {"notes": ["The remaining notes are on the crystal's structure and ground state.", "The magnetic order is undecided, since the lowest states are too close to rank with confidence."], "on_the_method": {"known_error": "We have no test on magnets or on bands as narrow as its electrons', whose masses depend strongly on the functional and the U, and whose real carriers often hop as small polarons."}}, "run_times": {"this_property": ["r²SCAN+U+rVV10 single point with band energies, 5 runs (42 atoms, 120 k-points, spin-polarised): from 52 s (bands at 82 k-points) to 95 s (bands at 320 k-points) on 16 vCPUs (AMD EPYC), summing to 6.7 min.", "BoltzTraP2, band interpolation and Boltzmann transport (42 atoms, 10 bands, 615 irreducible k-points): 9 s on 4 vCPUs (AMD EPYC).", "Together these used 1.8 vCPU-hours."]}}